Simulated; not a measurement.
{"material": "amorphous As₃₂In₅Se₆₃", "family": "infrared chalcogenide glasses", "design": {"base": "Se", "second": "In", "second_percent": 5, "third": "As", "third_percent": 32, "fourth": null, "fourth_percent": 0}, "nominal_atomic_percent": {"As": 32.0, "In": 5.0, "Se": 63.0}, "method": "One cell of this glass, which learned potentials quenched from the melt and DFT then relaxed. One cell's values scatter about the glass's. The melts were cooled under a load, which was chosen to bring six trial glasses near their measured densities. So fast a quench leaves more disorder than a real glass has, and the composition may really crystallise or unmix. VASP then calculated the cells in r²SCAN+rVV10 at one k-point, without spin. A cell counts as relaxed if no force is over 0.15 eV/Å. A learned potential proposes how the ions follow a strain or a field, and directions in which it slides are pinned. That can leave one cell's modulus a fifth too high. The moduli are Voigt's averages, an upper bound. Neighbours are counted within 0.4 Å of the sum of their covalent radii but not across four-membered rings, and their means are over the atoms. The mean bond length averages each kind of bond's median. The formation energy is from the elements' crystals and molecules, whose runs had their own cutoff and k-meshes, with no correction. The electrons' responses are plain r²SCAN's. The spectrum is of independent electrons on a finer mesh, with the empty bands raised by HSE06's shift. Tauc's line is fitted where α is 100,000 to 400,000 per cm. The index is at 1550 nm, from that spectrum alone. The index leaves out the defects' absorption, below the Tauc gap or under 0.25 eV in r²SCAN. A nearly gapless cell's index can be a fifth from the others'.", "check_against_measurements": {"summary": "Against measurements on chalcogenide films and glasses, this method's mean error, and its root-mean-square error in a change, were: density 3% low and 4% (32 cases, and 1 with no value); Young's modulus 14% low and 20% (32 cases); index 7% high and 11% (18 cases); dielectric constant κ 4% high and 24% (8 cases, and 2 with no value); Tauc gap 22% low and 29% (27 cases). Over amorphous materials of all sorts, they were 1% high and 2% for 50 bond lengths, and 1% high and 13% for 53 coordination numbers. Between like materials the Tauc gap did no better than predicting no change. There were too few cases to judge dielectric constant κ. No formation energy or thermal conductivity was compared.", "properties": {"density": {"bar": "met", "least_change_taken_as_resolved": "10%"}, "Young's modulus": {"bar": "missed, with an error in a change of 20%, against a bar of 13% and 44% for predicting no change", "least_change_taken_as_resolved": "22%"}, "refractive index": {"bar": "missed, with an error in a change of 11%, against a bar of 3.5% and 22% for predicting no change", "least_change_taken_as_resolved": "13%"}, "mean bond length": {"bar": "missed, with an error in a change of 2.7% among films, against a bar of 2% and 22% for predicting no change", "least_change_taken_as_resolved": "4%"}, "mean coordination number": {"bar": "missed, with an error in a change of 13% (15% among films), against a bar of 10% and 69% for predicting no change", "least_change_taken_as_resolved": "17%"}}, "failed": {"Tauc gap, between like materials": "an error in a change of 29%, against a bar of 9% and 24% for predicting no change"}}, "atoms_in_the_cell": {"As": 33, "In": 5, "Se": 65}, "density_g_per_cm3": 4.503, "youngs_modulus_gpa": 15.341, "mean_coordination": 2.447, "mean_bond_length_angstrom": 2.452, "formation_energy_ev_per_atom": -0.089, "bulk_modulus_gpa": 13.048, "shear_modulus_gpa": 5.882, "failures": [], "structure_from_the_learned_potential": {"cubic_cell_side_angstrom": 14.366, "positions_angstrom": {"As": [[3.294, 9.094, 13.368], [11.454, 11.635, 11.707], [7.435, 7.267, 9.187], [3.375, 6.748, 6.296], [10.913, 9.01, 9.558], [10.291, 2.982, 8.919], [7.256, 5.052, 14.068], [4.529, 8.52, 10.351], [12.623, 5.653, 7.188], [5.571, 13.624, 4.522], [2.192, 4.291, 2.006], [4.13, 3.391, 0.64], [13.772, 0.001, 12.582], [1.377, 1.986, 4.984], [12.801, 1.629, 3.852], [9.395, 12.653, 13.753], [4.595, 13.465, 10.054], [7.525, 10.898, 4.887], [11.672, 5.25, 13.597], [2.782, 12.788, 12.905], [1.599, 9.704, 7.664], [11.75, 7.971, 1.779], [8.31, 2.158, 1.057], [6.098, 13.848, 13.364], [1.783, 11.768, 1.861], [14.337, 7.741, 13.705], [12.796, 0.934, 7.347], [8.118, 1.837, 6.376], [6.462, 3.687, 4.163], [4.923, 4.467, 8.726], [12.308, 14.037, 1.235], [7.912, 8.228, 2.433], [4.371, 9.359, 3.6]], "In": [[7.736, 10.608, 11.274], [1.253, 4.23, 7.885], [0.274, 12.58, 5.061], [2.501, 1.821, 12.204], [9.249, 8.028, 6.07]], "Se": [[8.012, 13.232, 4.64], [13.287, 4.262, 9.079], [3.074, 3.5, 4.139], [4.476, 1.439, 10.513], [2.219, 6.949, 13.673], [2.194, 14.219, 4.281], [13.916, 11.577, 2.699], [2.33, 9.426, 2.313], [7.013, 2.746, 13.423], [7.632, 13.497, 0.856], [11.82, 2.602, 5.783], [5.361, 8.096, 12.625], [12.384, 13.265, 6.179], [13.094, 13.04, 10.669], [7.454, 13.399, 11.465], [5.309, 5.383, 1.205], [3.89, 8.963, 7.165], [8.647, 10.401, 13.699], [2.202, 13.384, 9.391], [2.507, 9.64, 11.133], [7.245, 7.347, 4.541], [6.431, 5.418, 10.395], [5.719, 8.924, 1.636], [3.383, 4.144, 12.876], [5.181, 12.205, 6.52], [2.185, 1.911, 7.216], [13.154, 3.661, 2.591], [1.047, 11.411, 13.921], [4.812, 11.772, 13.716], [10.931, 6.37, 3.363], [2.676, 0.331, 14.346], [5.743, 10.463, 9.636], [12.455, 9.485, 7.684], [4.972, 12.121, 2.881], [13.269, 7.498, 8.685], [11.132, 11.976, 0.954], [2.887, 5.474, 9.496], [0.102, 1.8, 11.213], [1.953, 12.105, 7.502], [13.886, 6.881, 1.542], [8.509, 7.986, 11.198], [9.988, 5.028, 11.835], [10.005, 11.396, 9.754], [11.655, 7.84, 5.091], [12.425, 9.457, 11.393], [10.645, 7.369, 14.079], [0.24, 5.538, 5.861], [7.906, 2.691, 8.608], [0.547, 2.643, 1.375], [6.074, 13.694, 8.079], [10.799, 0.717, 2.792], [9.315, 6.301, 8.027], [8.843, 4.561, 1.442], [5.766, 2.229, 5.992], [6.512, 1.779, 2.628], [0.803, 9.95, 5.456], [13.616, 5.912, 12.306], [8.884, 10.469, 6.817], [10.241, 2.749, 11.311], [8.746, 3.712, 4.953], [3.671, 6.957, 3.935], [5.568, 5.843, 6.801], [9.036, 10.247, 3.065], [10.755, 0.646, 8.616], [11.713, 0.888, 13.569]]}}, "structure_relaxed_by_dft": {"cubic_cell_side_angstrom": 14.448, "positions_angstrom": {"As": [[3.246, 9.16, 13.356], [11.528, 11.487, 11.974], [7.563, 7.243, 9.141], [3.379, 6.839, 6.595], [10.484, 9.17, 9.668], [10.403, 2.841, 9.001], [7.18, 5.125, 14.15], [4.64, 8.696, 10.384], [12.748, 5.321, 7.372], [5.999, 13.611, 4.719], [2.129, 4.584, 2.097], [4.002, 3.55, 0.734], [13.736, 14.391, 12.857], [1.631, 2.317, 5.178], [12.819, 1.698, 3.913], [9.421, 12.722, 13.903], [3.892, 13.43, 9.805], [7.935, 10.699, 5.055], [11.601, 5.332, 13.534], [2.647, 12.877, 12.944], [1.75, 9.934, 7.804], [11.778, 8.147, 1.496], [8.405, 2.117, 0.81], [5.997, 14.098, 13.398], [1.719, 11.574, 1.797], [14.292, 7.715, 13.56], [13.014, 0.962, 7.444], [8.296, 1.908, 6.238], [6.859, 3.768, 3.858], [4.913, 4.579, 8.986], [12.264, 14.208, 1.301], [8.463, 7.848, 2.65], [3.489, 9.53, 4.043]], "In": [[7.585, 11.126, 11.517], [1.384, 4.243, 8.167], [0.404, 13.21, 4.895], [2.383, 1.776, 12.41], [9.509, 7.824, 6.23]], "Se": [[8.302, 13.009, 4.389], [13.442, 3.874, 9.189], [3.247, 3.779, 4.137], [4.227, 1.199, 10.592], [2.117, 7.0, 13.492], [2.448, 0.218, 4.27], [14.099, 11.613, 2.988], [2.175, 9.215, 2.045], [6.822, 2.831, 13.503], [7.6, 13.713, 0.779], [11.82, 2.524, 5.927], [5.369, 8.195, 12.657], [12.675, 13.35, 6.244], [13.248, 12.834, 11.057], [7.435, 13.786, 11.548], [5.207, 5.584, 1.138], [3.981, 9.103, 7.309], [8.463, 10.524, 13.876], [1.65, 13.583, 8.665], [2.602, 9.863, 11.13], [7.443, 7.302, 4.677], [6.566, 5.53, 10.527], [5.522, 10.229, 2.855], [3.374, 4.1, 12.927], [5.738, 12.181, 6.663], [2.788, 2.243, 7.275], [13.095, 3.717, 2.613], [0.995, 11.338, 13.946], [4.801, 11.922, 13.576], [10.696, 6.535, 3.016], [2.572, 0.224, 0.071], [5.99, 10.517, 9.604], [13.033, 8.988, 7.266], [4.817, 12.452, 2.932], [13.343, 7.242, 8.809], [11.042, 12.132, 1.16], [2.93, 5.741, 9.669], [0.08, 1.492, 11.238], [2.23, 12.18, 6.893], [13.82, 6.906, 1.373], [8.753, 8.189, 11.094], [9.901, 5.025, 11.823], [9.957, 11.56, 10.046], [11.755, 7.571, 4.886], [12.408, 9.409, 11.097], [10.684, 7.559, 13.894], [0.274, 5.273, 6.023], [8.036, 2.585, 8.518], [0.549, 2.878, 1.499], [5.565, 14.036, 8.129], [10.811, 0.873, 2.875], [9.441, 6.128, 8.178], [8.781, 4.536, 1.404], [5.969, 2.394, 5.738], [6.914, 1.66, 2.65], [0.565, 8.995, 5.963], [13.608, 5.831, 12.23], [9.484, 10.363, 6.847], [10.141, 2.719, 11.394], [9.051, 3.788, 4.887], [3.756, 7.167, 4.182], [5.532, 5.817, 6.957], [9.288, 10.032, 3.095], [11.059, 0.531, 8.801], [11.639, 0.895, 13.699]]}}, "run_times": ["melt and quench on a learned NEP in LAMMPS, and an anneal on PET-MAD-S 1.6, 6 runs (97 to 103 atoms): 1,150 to 1,282 s each on 4 vCPUs (AMD EPYC).", "r²SCAN+rVV10 relaxation in VASP, 6 runs (97 to 103 atoms): 734 to 3,332 s each on 16 vCPUs (AMD EPYC, Intel Xeon).", "r²SCAN response to a field in VASP, 2 runs (97 atoms): 1,109 to 2,895 s each on 16 vCPUs (AMD EPYC, Intel Xeon).", "r²SCAN+rVV10 force constants in VASP, 2 runs (97 atoms): 423 to 739 s each on 16 vCPUs (AMD EPYC, Intel Xeon).", "r²SCAN+rVV10 elastic constants in VASP, 6 runs (97 to 103 atoms): 817 to 1,204 s each on 16 vCPUs (AMD EPYC, Intel Xeon).", "HSE06 levels in VASP, 4 runs (97 to 103 atoms): 222 to 1,426 s each on 16 vCPUs (AMD EPYC, Intel Xeon).", "r²SCAN optical spectrum in VASP, 4 runs (97 to 103 atoms): 452 to 790 s each on 16 vCPUs (AMD EPYC).", "r²SCAN response to a field in VASP, with no result, 2 runs: 93 to 125 s each on 16 vCPUs (AMD EPYC)."]}